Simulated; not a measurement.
{"formula": "NiZn", "space_group": "P4/mmm", "property": "plasma frequency and Fermi velocity", "method": {"name": "r²SCAN", "program": "The DFT code and BoltzTraP2 26.3.1", "known_error": "In our tests on 28 metals, its plasma frequencies missed the measured ones by 13% in the median and were mostly too high, most of all in the magnets Fe and FeSn, at 1.7 and 2.6 times the measured."}, "notes": ["BoltzTraP2 interpolated the bands from 720 irreducible k-points. The sums over the Fermi surface are at 300 K, without spin–orbit coupling. The plasma frequency is Drude's, unscreened. All electrons are taken to have one mean free path λ, which isn't calculated. Correlations that make electrons heavier are left out."], "caution": "The crystal's structure or ground state is in some doubt; see the notes after the results.", "structure": {"cell": {"a": 2.691, "c": 3.192}, "sites": [["Ni", "1a", 0, 0, 0], ["Zn", "1d", 0.5, 0.5, 0.5]], "relaxed_in": "r²SCAN", "starting_structure": "a measured one from the Crystallography Open Database"}, "values": {"plasma_frequency_eV": 6.48, "rms_fermi_velocity_1e5_m_per_s": 8.27, "resistivity_times_mean_free_path_1e-16_ohm_m2": 9.8, "lowest_plasma_frequency_eV": 5.52, "highest_plasma_frequency_eV": 8.07, "resistivity_times_mean_free_path_along_best_axis_1e-16_ohm_m2": 6.31, "resistivity_times_mean_free_path_along_worst_axis_1e-16_ohm_m2": 13.6}, "ground_state": {"method": "r²SCAN", "program": "dft", "energy_above_hull_meV_per_atom": 0, "magnetic_order": "none"}, "notes_on_the_results": {"notes": ["The plasma frequency is 5.52 eV in the ab plane and 8.07 along c, with a root mean square of 6.48.", "The resistivity times λ is 13.6 × 10⁻¹⁶ Ω m² in the ab plane and 6.31 along c, with a harmonic mean of 9.80.", "The remaining notes are on the crystal's structure and ground state.", "Its volume ends 5% smaller than in the measured structure from which it began, which is beyond the usual error."]}, "run_times": {"this_property": ["r²SCAN single point with band energies, 3 runs (2 atoms, 1,800 k-points): from 3 s (bands at 273 k-points) to 6 s (bands at 320 k-points) on 4 vCPUs, summing to 13 s.", "BoltzTraP2, band interpolation and Boltzmann transport, 2 runs (2 atoms, 3 bands): 8 s (273 irreducible k-points) and 10 s (720 irreducible k-points) on 4 vCPUs (Intel Xeon).", "Together these used 2.1 vCPU-minutes."]}}